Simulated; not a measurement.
{"formula": "Ni4Pt5Ag", "space_group": "P4/mmm", "property": "relaxed structure and formation energy", "method": {"name": "r²SCAN", "program": "our DFT code", "known_error": "On magnetic metals in our tests, it missed measured formation enthalpies by 0.08 eV per atom and volumes by 2% on average. Its competing phases and elements may have used any of our builds. Put on one zero, their energies agreed within 0.13 meV per atom in nine of ten, but about one magnetic run in fifty ended in another state."}, "notes": ["A learned potential took the relaxation's first steps, and DFT finished it. No distortion of lower symmetry was looked for, except any that an order of spins or orbitals brings, so the crystal may be unstable against one.", "The values with spin–orbit coupling rest on a further run, with no atom moved and the spins started along c. All the others leave it out. In our tests on six compounds, our DFT code and VASP differed by 0.01 eV per atom on average in the coupling's effect on the formation energy.", "The hull is built from a list of measured and predicted phases of these elements, in the same method. Most of those were relaxed by a learned potential and then loosely by DFT, which in a few left the potential's cell as it was.", "In our tests the cohesive energies of 22 transition metals missed by 0.4 eV per atom on average, and a compound carries its elements' errors in proportion.", "The states at the Fermi level are averaged over about 0.1 eV.", "A label such as Ni1 counts that element's sites, in the structure's order.", "The formation energy is relative to ferromagnetic fcc Ni, fcc Pt and fcc Ag.", "Our list of phases has no other structure of this formula, so none was compared.", "r²SCAN can give a metal moments that are too large, or that the real one lacks, and can choose the wrong order."], "caution": "Some of these results are doubtful; see the notes after them.", "values": {"formation_energy_eV_per_atom": -0.106, "energy_above_hull_meV_per_atom": 16, "cohesive_energy_eV_per_atom": 5.09, "band_gap_eV": 0.0, "states_at_fermi_level_per_eV_per_atom": 0.85, "unenhanced_sommerfeld_coefficient_mJ_per_K2_per_mol_of_atoms": 2.0, "density_g_per_cm3": 15.93, "volume_Å3_per_atom": 13.74, "magnetic_order": "ferromagnetic", "kind_of_order_is_decided_in_this_method": false, "net_moment_μB_per_formula_unit": 5.41, "formation_energy_with_spin_orbit_eV_per_atom": -0.095, "band_gap_with_spin_orbit_eV": 0.0, "states_at_fermi_level_with_spin_orbit_per_eV_per_atom": 0.87, "dimensions_of_bonding": 3, "is_polar": false, "nearest_neighbours_Å": {"Ni–Pt": 2.59, "Ag–Ag": 2.73}, "neighbours": {"Ni1": "8 Pt at 2.62 Å and 4 Ni at 2.73 Å [cuboctahedron]", "Ni2": "8 Pt (4 at 2.59 and 4 at 2.62 Å) and 4 Ni at 2.73 Å [cuboctahedron]", "Pt1": "8 Ni at 2.62 Å and 4 Pt at 2.73 Å [cuboctahedron]", "Pt2": "8 Ni at 2.62 Å and 4 Pt at 2.73 Å [cuboctahedron]", "Pt3": "4 Ni at 2.59 Å, 4 Pt at 2.73 Å and 4 Ag at 2.91 Å [cuboctahedron]", "Ag": "4 Ag at 2.73 Å and 8 Pt at 2.91 Å [cuboctahedron]"}, "shortest_distances_of_other_pairs_Å": {"Ni–Ag": 3.9}, "lowest_mixture_of_other_formulas": [{"formula": "NiPt", "space_group": "P4/mmm", "share_of_atoms": 0.8, "formation_energy_eV_per_atom": -0.132, "structure_is_from": "the Materials Project"}, {"formula": "PtAg", "space_group": "R-3m", "share_of_atoms": 0.2, "formation_energy_eV_per_atom": -0.082, "structure_is_from": "the Materials Project"}], "energy_above_that_mixture_meV_per_atom": 16}, "structure": {"cell": {"a": 2.73, "c": 18.435}, "sites": [["Ni", "2g", 0, 0, 0.0957], ["Ni", "2g", 0, 0, 0.2884], ["Pt", "1c", 0.5, 0.5, 0], ["Pt", "2h", 0.5, 0.5, 0.1921], ["Pt", "2h", 0.5, 0.5, 0.382], ["Ag", "1b", 0, 0, 0.5]], "relaxed_in": "r²SCAN", "before_relaxation": {"source": "a calculated one from the Alexandria database", "space_group": "P4/mmm", "cell": {"a": 2.735, "c": 18.838}, "sites": [["Ni", "2g", 0, 0, 0.0961], ["Ni", "2g", 0, 0, 0.2882], ["Pt", "1c", 0.5, 0.5, 0], ["Pt", "2h", 0.5, 0.5, 0.1923], ["Pt", "2h", 0.5, 0.5, 0.3825], ["Ag", "1b", 0, 0, 0.5]]}}, "notes_on_the_results": {"notes": ["The magnetic order is undecided, since the lowest states are too close to rank with confidence."]}, "run_times": {"relaxation_and_ground_state": ["The learned potential PET-OMat, first guess at the structure, which DFT may not use (10 atoms): 10 s on 4 vCPUs (AMD EPYC).", "Our DFT code, r²SCAN single point, 12 runs (10 atoms): from 16 s (72 k-points, spin-polarised) to 40 s (392 k-points, spin-polarised, light settings) on 4 vCPUs (AMD EPYC), summing to 5.4 min.", "Our DFT code, r²SCAN single point, 32 runs (spin-polarised): from 14 s (20 atoms, 196 k-points, light settings) to 2.6 min (20 atoms, 200 k-points, light settings) on 16 vCPUs (AMD EPYC), summing to 24 min.", "Our DFT code, r²SCAN relaxation (10 atoms, 288 k-points, spin-polarised, 5 steps): 16 s on 16 vCPUs (AMD EPYC).", "Our DFT code, r²SCAN single point with band energies (10 atoms, 676 k-points, bands at 198 k-points, spin-polarised): 29 s on 16 vCPUs (AMD EPYC).", "Our DFT code, r²SCAN single point with density of states (10 atoms, 162 k-points, 1,296-point k-mesh for the density of states, spin-polarised): 16 s on 16 vCPUs (AMD EPYC).", "Our DFT code, r²SCAN+SOC single point with density of states (10 atoms, 162 k-points, 1,296-point k-mesh for the density of states): 42 s on 16 vCPUs (AMD EPYC).", "Together these used 7.1 vCPU-hours."]}}